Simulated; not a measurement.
{"formula": "BaTe2", "space_group": "C2/c", "property": "spin–orbit splittings at the band edges", "method": {"name": "r²SCAN with spin–orbit coupling", "program": "dft", "known_error": "In our tests on 11 semiconductors with no atom heavier than tellurium, r²SCAN's split-off energies were typically 5% under the measured ones (in Carrier and Wei, arXiv:cond-mat/0403409), while its gaps are usually too narrow, and its spin splittings have had only one test against measurement (Sakano et al., arXiv:1205.3005)."}, "notes": ["The bands, and so the gap, were made self-consistent with spin–orbit coupling, with no atom moved.", "The crystal has an inversion, which with time reversal keeps every level twofold, so no band's spins are split.", "Coordinates of k are in the reciprocal axes of the conventional cell.", "The remaining notes are on the crystal's structure and ground state.", "Without spin–orbit coupling, a narrow gap in r²SCAN+rVV10 of a compound of Sb, Te, Hg or Tl can be too wide as well as too narrow.", "With spin–orbit coupling a gap in r²SCAN+rVV10 is usually too narrow, so it needn't be nearer the real one than the gap without."], "caution": "The crystal's structure or ground state is in some doubt; see the notes after the results.", "structure": {"cell": {"a": 10.77, "b": 5.244, "c": 9.769, "beta": 118.46}, "sites": [["Ba", "4e", 0, 0.1152, 0.25], ["Te", "8f", 0.1538, 0.3862, 0.0337]], "relaxed_in": "r²SCAN+rVV10", "starting_structure": "a calculated one from the Alexandria database"}, "values": {"r²SCAN_gap_without_the_coupling_eV": 0.56, "r²SCAN_gap_with_the_coupling_eV": 0.45, "valence_top_at": "near k = (0.5, 0.43, −0.67)", "conduction_bottom_at": "zone-boundary point k = (1, 0, 0)", "valence_spin_splitting_meV": 0, "valence_spin_splitting_coefficient_α_eV_Å": 0, "conduction_spin_splitting_meV": 0, "conduction_spin_splitting_coefficient_α_eV_Å": 0}, "ground_state": {"method": "r²SCAN+rVV10", "program": "dft", "energy_above_hull_meV_per_atom": 31, "magnetic_order": "none"}, "notes_on_the_results": {"notes": ["Without the coupling, neither edge is a threefold level that lies clear of the other bands, so no split-off energy is given.", "The remaining notes are on the crystal's structure and ground state.", "The crystal lies 31 meV per atom above another structure of this formula, one from the Materials Project in space group I4/mcm."]}, "run_times": {"this_property": ["r²SCAN single point, 2 runs (6 atoms): 7 s (48 k-points) and 13 s (192 k-points) on 4 vCPUs (AMD EPYC).", "r²SCAN single point with band energies (6 atoms, 96 k-points, bands at 155 k-points): 10 s on 16 vCPUs (AMD EPYC).", "r²SCAN single point with band energies (6 atoms, 96 k-points, bands at 24 k-points): 13 s on 4 vCPUs (AMD EPYC).", "r²SCAN+SOC single point with band energies (6 atoms, 60 k-points, with a search for the band edges over many further k-points): 16 s on 16 vCPUs (AMD EPYC).", "Together these used 9.1 vCPU-minutes."]}}